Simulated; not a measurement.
{"formula": "Na3DyCl6", "space_group": "P2_1/c", "property": "refractive index and optical absorption", "method": {"name": "r²SCAN+rVV10 by independent particles, moved to HSE06's gap, without excitons, local fields, phonons or spin–orbit coupling", "program": "our DFT code"}, "notes": ["The 4f electrons of Dy are held in the core, so every transition from or to them is missing, and the real crystal can absorb light below these onsets.", "The onsets rest on HSE06's gap, which is too narrow in such halides, and leave out excitons, which lower a real edge and so take back part of that error. In our tests on five, that gap lay from 1.5 eV under the measured edge of absorption to 0.3 above it.", "The remaining notes are on the crystal's structure and ground state.", "Dy is calculated as trivalent, with its 4f electrons held in the core, so their moment and levels are left out. Its PAW file is pslibrary's, regenerated with an added f projector that was set by agreement with VASP.", "The gap in r²SCAN+rVV10 is usually too narrow, but the 4f levels that are left out, above all Pr's and Tb's, can really lie inside a wide gap, and make the real one narrower still."], "structure": {"cell": {"a": 6.7, "b": 7.226, "c": 11.932, "beta": 122.89}, "sites": [["Na", "2a", 0, 0, 0], ["Na", "4e", 0.2077, 0.0882, 0.7418], ["Dy", "2d", 0.5, 0, 0.5], ["Cl", "4e", 0.1114, 0.1802, 0.4313], ["Cl", "4e", 0.2518, 0.6917, 0.4205], ["Cl", "4e", 0.4052, 0.0625, 0.2576]], "relaxed_in": "r²SCAN+rVV10", "starting_structure": "a measured one from the Crystallography Open Database"}, "values": {"refractive_index_at_long_wavelengths": 1.67, "electronic_permittivity": 2.8, "refractive_index_at_589_nm": 1.7, "birefringence_at_long_wavelengths": 0.007, "birefringence_at_589_nm": 0.008, "abbe_number": 44, "onset_of_direct_absorption_at_1_per_μm_eV": 6.87, "onset_above_band_gap_eV": 0.11, "onset_of_direct_absorption_at_10_per_μm_eV": 6.93, "direct_absorption_at_589_nm_per_μm": 0, "efficiency_of_an_ideal_solar_cell_0.5_μm_thick_by_direct_absorption_percent": 0.0}, "ground_state": {"method": "r²SCAN+rVV10", "program": "our DFT code", "energy_above_hull_meV_per_atom": 7, "magnetic_order_without_4f_moments": "none"}, "notes_on_the_results": {"notes": ["Every transition is moved up by 0.89 eV, which makes the least direct gap 6.76 eV, as in HSE06. That is also its band gap.", "The transition across r²SCAN+rVV10's least direct gap, at Γ, is weak: its Kane energy 2|p|²/m is 0.13 eV, as a mean over polarisations. The first transition at that point whose mean Kane energy is 1 eV or more lies 0.19 eV higher.", "The polarisations' onsets lie close together: their spread, from where one reaches 1 per μm to where all do, is 0.03 eV.", "Up to 14 eV, the mean ε₂, smoothed, has peaks of 4.0 at 7.4 eV, 4.4 at 10.1 eV and 3.5 at 12.4 eV."], "on_the_method": {"known_error": "We have no test with 4f electrons held in the core, and in our tests on 54 other crystals with direct gaps over 1.2 eV, it missed the refractive index measured below the gap by 3% on average."}}, "run_times": {"this_property": ["Our DFT code, HSE06 single point with band energies (20 atoms, 12 k-points, bands at 7 k-points): 3.2 min on 16 vCPUs (AMD EPYC).", "Our DFT code, r²SCAN+rVV10 single point with independent-particle optics, 2 runs (20 atoms, 36 k-points): 19 s (1 k-point for the optics, 67 empty bands) and 2.8 min (106 empty bands) on 16 vCPUs (AMD EPYC).", "Together these used 1.7 vCPU-hours."]}}